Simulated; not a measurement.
{"formula": "Ba2BiGaO6", "space_group": "Fm-3m", "property": "orbital make-up of the electronic states", "method": {"name": "r²SCAN, with Löwdin's projections of the states", "program": "our DFT code", "known_error": "In our tests on 61 crystals, our DFT code and VASP agreed within 0.05 eV on a centre and 1 point on a share nine times in ten, but another choice of orbitals often changes a share by 10 to 60% of itself, and typically moves a centre by 0.1 eV, or by 0.3 for an early metal's d and 0.7 for a metal's p."}, "notes": ["Our DFT code projects the states on free atoms' orbitals, made orthogonal by Löwdin's method, and our own script averages over energy, so counts and shares are approximate.", "A shell's centre is the mean energy of the middle 80% of its filled states, over all its element's atoms, and its marks are the means around their 10% and 90% points. Its count includes its share of the bonds, so a formally empty shell has one too.", "What a shell has below the lowest energy that is counted, as in the 2s bands of N, O and F, is left out, so its count can be short.", "Energies are from the Fermi level, and states are counted down to −12 eV, or −17 for Ba 5p, Bi 6s and Ga 4s. A shell may have gaps between its marks, so its centre is a mean and needn't be a level. Weight in a distant band can pull a mark far out, and the centre too.", "Densities of states are of both spins, and are converged to about 5%, except beside narrow peaks and in dips. Those at the Fermi level are averaged over about 0.1 eV, so beside a steep edge they take in its tail.", "The rest of the states lies in shells that aren't named, such as most elements' outer s, or in no orbital, as between the atoms. Most metals' empty p shells aren't projected on, so their neighbours' counts and shares take in part of that weight.", "The empty d shell of Ba is projected on for the shares, and not for the counts.", "The d shell of Ba is wide enough to take in part of the neighbours' states, so its weight at the Fermi level can be too high.", "These states are calculated without spin–orbit coupling, which would split Ba 5p and Bi 6p."], "caution": "The crystal's structure or ground state is in some doubt; see the notes after the results.", "structure": {"cell": {"a": 8.225}, "sites": [["Ba", "8c", 0.25, 0.25, 0.25], ["Bi", "4a", 0, 0, 0], ["Ga", "4b", 0.5, 0.5, 0.5], ["O", "24e", 0.2562, 0, 0]], "relaxed_in": "r²SCAN", "starting_structure": "a calculated one from the Alexandria database"}, "values": {"filled_shells": {"Ba 5p": {"electrons_per_atom": 5.9, "centre_eV": -10.16, "lower_mark_eV": -10.4, "upper_mark_eV": -9.0}, "Bi 6s": {"electrons_per_atom": 1.0, "centre_eV": -8.93, "lower_mark_eV": -10.0, "upper_mark_eV": -6.6}, "Bi 6p": {"electrons_per_atom": 1.2, "centre_eV": -4.1, "lower_mark_eV": -6.5, "upper_mark_eV": -1.8}, "Ga 4s": {"electrons_per_atom": 0.5, "centre_eV": -6.06, "lower_mark_eV": -11.2, "upper_mark_eV": -3.0}, "Ga 4p": {"electrons_per_atom": 0.7, "centre_eV": -3.67, "lower_mark_eV": -7.8, "upper_mark_eV": -1.6}, "O 2p": {"electrons_per_atom": 5.1, "centre_eV": -1.64, "lower_mark_eV": -4.9, "upper_mark_eV": -0.4}}, "states_at_the_fermi_level_per_eV_per_atom": null, "mean_states_per_eV_per_atom_in_ranges_from_the_fermi_level": {"−1.5 to 0 eV": 1.11, "−0.3 to 0 eV": 0.66, "0 to 0.3 eV": 0.007, "0 to 1.5 eV": 0.017}, "shares_at_the_fermi_level_percent": {"O 2p": 97, "Ba 5d": 1, "the rest": 1}, "states_at_the_fermi_level_per_eV_per_atom_of_its_element": null}, "ground_state": {"method": "r²SCAN", "program": "our DFT code", "energy_above_hull_meV_per_atom": 5, "magnetic_order": "none"}, "notes_on_the_results": {"notes": ["No value is given for the states at the Fermi level, since the states vary too steeply with energy there for an average to describe them.", "Within 1.5 eV of the Fermi level the density of states, per eV and atom and averaged over about 0.1 eV, is highest (1.72) at the lower end of that range. Within 1.5 eV of the Fermi level it is lowest (0.008) at +0.20 eV.", "The remaining notes are on the crystal's structure and ground state.", "The ground state's bands, in r²SCAN, touch or overlap only slightly, and that functional can close a real gap."]}, "run_times": {"this_property": ["Our DFT code, r²SCAN single point with density of states, 2 runs (10 atoms, 8×8×8 k-mesh, 14×14×14 k-mesh for the density of states): 22 to 24 s each on 4 vCPUs (AMD EPYC).", "Of these, the runs added for the analysis of the shells (methods run: r²SCAN) used 88 vCPU-seconds.", "Of these, the runs added for the analysis of the Fermi level (methods run: r²SCAN) used 96 vCPU-seconds.", "A calculation may also rest on runs that weren't added for it."]}}